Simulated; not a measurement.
{"title": "Co-reactant's ligand exchange, on hydroxylated monoclinic HfO₂(001), with 7.6 bridging OH per nm²: first Hf(NEtMe)₄ binds at O–H and loses NEtMe as HNEtMe; and in this step H₂O replaces the grafted group's NEtMe with OH, releasing HNEtMe", "sort": "co-reactant's ligand exchange", "process": "Steps of this sort occur in a co-reactant's half-cycle of atomic layer deposition. These molecules and this surface are one of many combinations that were calculated for comparison, and need not be a working process.", "equation": "O–Hf(NEtMe)₃* + H₂O → O–Hf(NEtMe)₂(OH)* + HNEtMe", "notation": "A star marks what is bound to the surface. The atoms before a grafted atom count the surface's hydrogens that its ligands have taken, and it may be bonded to more. NEtMe is ethylmethylamido.", "surface": "hydroxylated monoclinic HfO₂(001), with 7.6 bridging OH per nm², carrying the product of O–H* + Hf(NEtMe)₄ → O–Hf(NEtMe)₃* + HNEtMe. Its Hf atom is bonded to two O and one OH of the face's own", "molecules": ["Hf(NEtMe)₄, tetrakis(ethylmethylamido)hafnium (TEMAH)", "H₂O, water", "HNEtMe, ethylmethylamine"], "series": [{"series": "on several surfaces: first Hf(NEtMe)₄ binds at X–H and loses NEtMe as HNEtMe; and in this step H₂O replaces the grafted group's NEtMe with OH, releasing HNEtMe", "what_changes": "the surface", "here": "hydroxylated monoclinic HfO₂(001), with 7.6 bridging OH per nm²"}, {"series": "on hydroxylated monoclinic HfO₂(001), with 7.6 bridging OH per nm²: first M(NEtMe)₄ binds at O–H and loses NEtMe as HNEtMe; and in this step H₂O replaces the grafted group's NEtMe with OH, releasing HNEtMe", "what_changes": "the central atom M", "here": "Hf"}, {"series": "on hydroxylated monoclinic HfO₂(001), with 7.6 bridging OH per nm²: first HfL₄ binds at O–H and loses L as HL; and in this step H₂O replaces the grafted group's L with OH, releasing HL", "what_changes": "the ligand L", "here": "NEtMe"}], "method": {"slab": "The slab was cut from the bulk crystal, with 4 trilayers, of which the lowest is held. Water was split on it, at places that were sought with the learned potential PET-MAD and ranked in r²SCAN+rVV10. Its back has the same ending, which is held too. The cell has r²SCAN+rVV10's own lattice constants. For this record DFT relaxed all but the 36 held atoms of the slab's 156 (Hf₃₃C₉H₃₉N₃O₇₂), in a periodic cell of 10.18 by 10.37 Å at 90° (1.06 nm²) that is 30 Å high.", "dft": "Plane-wave PAW DFT in our DFT code, with a cutoff of 540 eV (around which the plane waves fade out), the Γ point alone, Gaussian smearing of 0.01 eV and a dipole correction. Each gas is one molecule in a box, at the same cutoff. Structures were converged on r²SCAN+rVV10's own forces, to 0.03 eV/Å unless a doubt says otherwise, by our optimiser, in which a learned potential only chooses the next point. Each energy is then a single point with a search for lower electronic states, magnetic ones included. The values in HSE06-D3(BJ), rev-vdW-DF2, RPBE and ωB97M-V are such single points on r²SCAN+rVV10's structures, and not those methods' own minima or saddles. RPBE has no dispersion term, so can put a state that dispersion binds, as it does a large adsorbed molecule, far too high.", "search": "Paths were searched with the potential PET-MAD (PET-MAD-S 1.6, learned from r²SCAN without spin), with D3(BJ) added. From 11 choices of reacting atoms it relaxed 227 poses with the bonds half made, tried to climb from 36 of them to saddles, and drove the bonds from 20 other starts, and found 24 paths, repeats included. The choices were of these sorts: at the grafted Hf, with the molecule's hydrogen going straight to the NEtMe; at the grafted Hf, with the molecule's proton passed on by an OH bonded to two Hf; at the grafted Hf, with the molecule's proton passed on by an OH bonded to three Hf. A second learned potential made 156 further searches for saddles and relaxed 200 poses of the adsorbed gas. 6 of the lowest paths were then tried in DFT. The record gives one that runs downhill from the gas if there is one, and otherwise the lowest, preferring those without side reactions. Each saddle has a negative curvature in DFT, and was followed down on both sides. A lower path, or another reaction altogether, may exist. Any barrier between the gas and the path's start wasn't searched for in DFT.", "zero_point_terms": "They are harmonic, from the vibrations of 18 atoms at and around the reacting bonds, with all the others held. Each is for r²SCAN+rVV10's own states, and needn't suit a method whose value is between others. None is given for a value whose free molecule isn't wholly among those atoms.", "warnings": "The optimiser's points go through the program's interface for dynamics, which can warn of a trajectory's energy whenever the search jumps to an unrelated structure. A real change of electronic state at a given structure shows against its single point, and is then listed as a doubt."}, "known_errors": ["This sort of step missed our check against measurements. Against 4 measured apparent activation energies, of silanes with silica's OH and of water with Al–CH₃, with zero-point terms added, r²SCAN+rVV10 was off by 0.27 eV on average (31% of their mean size), and too low in 2. On the same structures the error was 0.26 eV (30%) in HSE06-D3(BJ), 0.28 eV (33%) in rev-vdW-DF2, 0.48 eV (56%) in RPBE. Of 5 differences over 0.3 eV between those cases, r²SCAN+rVV10 had the right sign in 3, and was off by 0.45 eV (55%) on average. One reference was measured in supercritical CO₂, and one is our slope through two measured rates. No barrier of a metal precursor, or on a nitride, was checked. As a rough test of energies, one molecule's ligand exchanges in r²SCAN+rVV10 released this share of a whole cycle's measured heat, which includes the film's condensation: 72% for Al₂O₃.", "In 97 random steps of this kind, searched with one potential, a second search with twice the tries found a path more than 0.1 eV lower, or one with no barrier, in 16, where barriers averaged 0.9 eV. Three slower ones hadn't ended, and neither search can find a mechanism that wasn't among its routes.", "On our structures, mostly of non-metals, VASP's single points repeated 133 of r²SCAN+rVV10's barriers to 0.008 eV on average (1% of their mean size), and 159 reaction energies to 0.012 eV (1%). A finer k-mesh moved such values by under 0.01 eV on average (under 1%), and by 0.17 eV at most.", "Energies are electronic ones, extrapolated to no smearing, with no zero-point, thermal or entropy terms and no spin–orbit coupling. They hold for this slab and coverage, and the slab's size wasn't varied for this case."], "doubts": ["Some of these results are doubtful; see the notes after them."], "reacting_bonds": {"site_and_mechanism": "at the grafted Hf, with the molecule's hydrogen going straight to the NEtMe", "bonds_to_form": ["H158–N147", "Hf120–O157"], "bonds_to_break": ["O157–H158"], "bonds_free_to_break_or_stay": ["Hf120–N147"]}, "outcome": "One saddle was found on the path.", "values": [{"quantity": "barrier"}, {"quantity": "saddle's energy from the gas"}, {"quantity": "reverse barrier"}, {"quantity": "adsorption energy", "definition": "The energy of the adsorbed complex less that of the reactants apart. It's negative where the gas binds, before it reacts. Only places near the reacting sites were searched.", "eV": {"r²SCAN+rVV10": -1.0, "HSE06-D3(BJ)": -0.9, "rev-vdW-DF2": -0.85, "RPBE": -0.26, "ωB97M-V": -0.98}, "agreement": "The slab's 4 methods with dispersion agree on the sign, and span 0.15 eV, or 15% of r²SCAN+rVV10's value. RPBE, without dispersion, has the same sign as r²SCAN+rVV10.", "zero_point_term_to_add_eV": {"r²SCAN+rVV10": 0.12}}, {"quantity": "reaction energy", "definition": "The energy of the products apart less that of the reactants apart. It's negative where the step releases energy. The surface after was relaxed from this path's end, and may not be in its lowest form.", "eV": {"r²SCAN+rVV10": -0.46, "HSE06-D3(BJ)": -0.38, "rev-vdW-DF2": -0.42, "RPBE": -0.76, "ωB97M-V": -0.4}, "agreement": "The slab's 4 methods with dispersion agree on the sign, and span 0.08 eV, or 17% of r²SCAN+rVV10's value. RPBE, without dispersion, has the same sign as r²SCAN+rVV10."}, {"quantity": "reaction energy to the lowest product found", "definition": "The same equation's energy, to the lowest product of a separate search over sites and conformers, which a learned potential proposed and DFT relaxed. No path to that product was calculated. This case's series take this value. Its route or site, before it relaxed: at the grafted Hf, with the molecule's hydrogen going straight to the NEtMe. In it Hf99 is bonded to O106, O90, O101, O88, O114, O157 and O81; Hf120 is bonded to N147, N123, O157, O101, O115 and O105; O157 is bonded to H159, Hf120 and Hf99.", "eV": {"r²SCAN+rVV10": -1.21, "HSE06-D3(BJ)": -1.13, "rev-vdW-DF2": -1.2, "RPBE": -2.13, "ωB97M-V": -1.1}, "agreement": "The slab's 4 methods with dispersion agree on the sign, and span 0.11 eV, or 9% of r²SCAN+rVV10's value. RPBE, without dispersion, has the same sign as r²SCAN+rVV10."}, {"quantity": "reaction energy before anything leaves", "definition": "The energy of the path's end less that of the reactants apart.", "eV": {"r²SCAN+rVV10": -1.16, "HSE06-D3(BJ)": -1.04, "rev-vdW-DF2": -0.94, "RPBE": 0.08, "ωB97M-V": -1.2}, "agreement": "The slab's 4 methods with dispersion agree on the sign, and span 0.26 eV, or 22% of r²SCAN+rVV10's value. RPBE, without dispersion, has the opposite sign to r²SCAN+rVV10.", "zero_point_term_to_add_eV": {"r²SCAN+rVV10": 0.13}}, {"quantity": "desorption energy of what leaves", "definition": "The energy of the products apart less that of the path's end. It includes the surface's relaxation afterwards, and no barrier to it was searched for.", "eV": {"r²SCAN+rVV10": 0.7, "HSE06-D3(BJ)": 0.66, "rev-vdW-DF2": 0.52, "RPBE": -0.84, "ωB97M-V": 0.81}, "agreement": "The slab's 4 methods with dispersion agree on the sign, and span 0.29 eV, or 41% of r²SCAN+rVV10's value. RPBE, without dispersion, has the opposite sign to r²SCAN+rVV10."}], "states": {"about": "All of these are r²SCAN+rVV10's, unless a key names another method. An atom's number is its place in the cell, and a bonded neighbour is any atom within about 1.3 times the sum of the covalent radii, which at a saddle can be a mere contact. Energies count from the surface before the step, with any arriving gas far away. An imaginary wavenumber is from DFT's curvature along a direction that the optimiser's model gave, so its size is a lower limit. Stiff vibrations are the harmonic ones above 1300 cm⁻¹, of the atoms around the reacting bonds alone. A slab's gap and edges are those of the whole thin slab at its k-points, surface states and underside included, so they aren't the material's own. Where a molecule has no bound empty level, its LUMO is a state of its box. The dipole is the whole cell's, and is positive where its positive end is on top.", "in_order": [{"state": "the surface before the step", "is": "a minimum", "lengths_Å": {"Hf120–N147": 2.07}, "bonded_neighbours_Å": {"Hf120": "N147 2.07, N123 2.08, N135 2.19, O101 2.15, O115 2.19, O105 2.25", "N147": "C148 1.45, C146 1.46, Hf120 2.07"}, "bader_charges_e": {"Hf120": 2.59, "N147": -1.24}, "gap_eV": {"r²SCAN+rVV10": 3.06, "HSE06-D3(BJ)": 4.04}, "band_edges_from_the_vacuum_eV": {"r²SCAN+rVV10": {"highest_filled": -4.83, "lowest_empty": -1.76}, "HSE06-D3(BJ)": {"highest_filled": -5.42, "lowest_empty": -1.39}}, "dipole_e_Å": 0.3}, {"state": "the arriving gas", "is": "a molecule of H₂O", "lengths_Å": {"O157–H158": 0.96}, "stiff_vibrations_per_cm": [1642, 3811, 3913], "bonded_neighbours_Å": {"O157": "H158 0.96, H159 0.96", "H158": "O157 0.96"}, "bader_charges_e": {"O157": -1.13, "H158": 0.57}, "homo_lumo_gap_eV": {"r²SCAN+rVV10": 7.22, "HSE06-D3(BJ)": 7.97}}, {"state": "the adsorbed complex", "is": "a minimum off the path, the lowest that was found with the gas whole, which may lie at another site", "energy_eV": -1.0, "lengths_Å": {"O157–H158": 0.96, "O157–Hf97": 2.43, "H159–O107": 1.87}, "bonded_neighbours_Å": {"Hf97": "O108 1.97, O91 2.06, O85 2.11, O102 2.17, O112 2.19, O84 2.22, O157 2.43", "O107": "Hf98 2.00, Hf96 2.06", "O157": "H158 0.96, H159 0.99, Hf97 2.43", "H158": "O157 0.96", "H159": "O157 0.99"}, "bader_charges_e": {"Hf97": 2.71, "O107": -1.32, "O157": -1.22, "H158": 0.6, "H159": 0.63, "sum over the atoms from the gas": 0.0}, "gap_eV": {"r²SCAN+rVV10": 3.16, "HSE06-D3(BJ)": 4.14}, "dipole_e_Å": 0.42, "other_bonds_since_the_reactants": "Hf97–O157 formed"}, {"state": "the path's start", "is": "a minimum", "energy_eV": -0.2, "lengths_Å": {"H158–N147": 2.94, "Hf120–O157": 2.27, "O157–H158": 0.96, "Hf120–N147": 2.1}, "other_bonds_since_the_reactants": "Hf100–N123 formed"}, {"state": "the saddle", "is": "a saddle", "energy_eV": -0.1, "lengths_Å": {"H158–N147": 1.52, "Hf120–O157": 2.26, "O157–H158": 1.08, "Hf120–N147": 2.24}, "angles_deg": {"O157–H158–N147": 145, "Hf120–N147–H158": 70, "H158–O157–Hf120": 75, "N147–Hf120–O157": 67}, "imaginary_wavenumber_per_cm": 272, "bonded_neighbours_Å": {"Hf120": "O105 2.08, O101 2.11, O115 2.18, O157 2.26, N135 2.22, N147 2.24, N123 2.35, H158 2.23", "N147": "C148 1.46, C146 1.47, Hf120 2.24", "O157": "H159 0.96, H158 1.08, Hf120 2.26", "H158": "O157 1.08, Hf120 2.23"}, "bader_charges_e": {"Hf120": 2.64, "N147": -1.24, "O157": -1.22, "H158": 0.58}, "gap_eV": {"r²SCAN+rVV10": 3.65, "HSE06-D3(BJ)": 4.68}, "dipole_e_Å": 0.54, "other_bonds_since_the_reactants": "Hf100–N123 formed"}, {"state": "the path's end", "is": "a minimum", "energy_eV": -1.16, "lengths_Å": {"H158–N147": 1.02, "Hf120–O157": 2.0, "O157–H158": 2.25, "Hf120–N147": 2.51}, "bonded_neighbours_Å": {"Hf120": "O157 2.00, O105 2.05, O115 2.15, O101 2.20, N135 2.25, N123 2.39, N147 2.51", "N147": "H158 1.02, C148 1.47, C146 1.49, Hf120 2.51", "O157": "H159 0.96, Hf120 2.00", "H158": "N147 1.02"}, "bader_charges_e": {"Hf120": 2.65, "N147": -1.08, "O157": -1.26, "H158": 0.38}, "gap_eV": {"r²SCAN+rVV10": 3.63, "HSE06-D3(BJ)": 4.65}, "dipole_e_Å": 0.62, "other_bonds_since_the_reactants": "Hf100–N123 formed"}, {"state": "the surface after the step", "is": "a minimum", "lengths_Å": {"Hf120–O157": 1.95}, "stiff_vibrations_per_cm": [3806, 3945], "bonded_neighbours_Å": {"Hf120": "O157 1.95, O105 2.06, O101 2.07, O115 2.17, N135 2.18, N123 2.32", "O157": "H159 0.95, Hf120 1.95"}, "bader_charges_e": {"Hf120": 2.64, "O157": -1.27}, "gap_eV": {"r²SCAN+rVV10": 3.72, "HSE06-D3(BJ)": 4.76}, "band_edges_from_the_vacuum_eV": {"r²SCAN+rVV10": {"highest_filled": -5.23, "lowest_empty": -1.51}, "HSE06-D3(BJ)": {"highest_filled": -5.86, "lowest_empty": -1.1}}, "dipole_e_Å": 0.45, "other_bonds_since_the_reactants": "Hf100–N123 formed"}, {"state": "the leaving gas", "is": "a molecule of C₃H₉N", "lengths_Å": {"H158–N147": 1.01}, "bonded_neighbours_Å": {"N147": "H158 1.01, C148 1.45, C146 1.45", "H158": "N147 1.01"}, "bader_charges_e": {"N147": -1.03, "H158": 0.33}, "homo_lumo_gap_eV": {"r²SCAN+rVV10": 5.15, "HSE06-D3(BJ)": 5.6}}]}, "structures": {"about": "Positions in Å of the reacting groups and the atoms that hold them, with the vacuum along +z. The slab is periodic in its plane, so two bonded atoms may be printed a cell apart. The minima and saddles are r²SCAN+rVV10's.", "the path's start": "O101 5.61 4.15 16.49; O105 7.25 6.39 16.74; O115 8.02 3.70 16.94; Hf120 6.67 4.91 18.15; N123 9.00 5.54 18.40; N135 4.64 5.82 18.35; C145 8.05 1.73 20.53; C146 7.12 2.94 20.60; N147 6.39 3.23 19.37; C148 5.50 2.13 19.03; H149 8.62 1.64 21.46; H150 8.76 1.83 19.71; H151 7.51 0.80 20.38; H152 7.71 3.81 20.88; H153 6.40 2.77 21.43; H154 4.75 1.98 19.83; H155 6.03 1.18 18.88; H156 4.98 2.35 18.10; O157 6.77 6.01 20.14; H158 6.10 5.79 20.80; H159 7.61 6.25 20.56", "the saddle": "O101 5.61 4.12 16.51; O105 7.22 6.35 16.71; O115 8.03 3.68 16.94; Hf120 6.70 4.92 18.13; N123 8.94 5.57 18.40; N135 4.70 5.87 18.34; C145 8.35 1.33 19.73; C146 7.48 2.45 20.30; N147 6.51 3.08 19.40; C148 5.46 2.12 19.07; H149 8.98 0.93 20.53; H150 9.01 1.69 18.94; H151 7.76 0.51 19.31; H152 8.15 3.22 20.70; H153 6.94 2.04 21.17; H154 4.81 1.92 19.94; H155 5.87 1.17 18.72; H156 4.84 2.51 18.26; O157 6.69 5.37 20.35; H158 6.41 4.33 20.26; H159 7.55 5.43 20.76"}, "notes_on_the_results": {"doubts": ["The path's start lies 0.80 eV above the adsorbed complex. No path up to it was converged, so a higher saddle may lie there. Or a much easier way may start from that complex.", "In the adsorbed complex, from which the barrier counts, the gas is bonded to Hf97 and not to the reacting site. It binds there by 1.00 eV in r²SCAN+rVV10, so much of that value may be its release, and not the reaction's own barrier."]}, "run_times": ["search for the lowest product with the learned potential PET-MAD and D3(BJ), 2 runs (159 to 169 atoms): 1,141 to 1,598 s each on 16 vCPUs (AMD EPYC, Intel Xeon).", "first guesses at the step's saddles with the learned potential PET-MAD and D3(BJ), 2 runs (159 to 169 atoms): 835 to 1,088 s each on 16 vCPUs (AMD EPYC).", "relaxations with a learned potential, and not DFT, 3 runs (146 to 159 atoms): 43 to 58 s each on one shared H100.", "checks of the proposed structures with the learned potential PET-MAD and D3(BJ), 3 runs (159 to 169 atoms): 109 to 600 s each on 8 vCPUs (AMD EPYC, Intel Xeon).", "r²SCAN+rVV10 relaxation in our DFT code, with the learned potential PET-MAD choosing the steps, 16 runs (120 to 159 atoms): 52 to 474 s each on 16 vCPUs (AMD EPYC, Intel Xeon).", "r²SCAN+rVV10 single point in our DFT code, with a search for lower electronic states, 19 runs (120 to 159 atoms): 98 to 424 s each on 16 vCPUs (AMD EPYC, Intel Xeon).", "r²SCAN+rVV10 relaxation of a molecule in our DFT code, with the learned potential PET-MAD choosing the steps (49 atoms): 60 s on 16 vCPUs (AMD EPYC).", "r²SCAN+rVV10 single point of a molecule in our DFT code, with a search for lower electronic states (49 atoms): 68 s on 16 vCPUs (AMD EPYC).", "relaxations with the learned potential PET-MAD and D3(BJ), 2 runs (146 to 156 atoms): 479 to 1,222 s each on 16 vCPUs (AMD EPYC).", "search for the step's paths with the learned potential PET-MAD and D3(BJ) (159 atoms): 8,949 s on 16 vCPUs (Intel Xeon).", "searches for saddles and their ends with a learned potential, and not DFT, 3 runs (159 atoms): 37 to 806 s each on one shared H100.", "turning groups about their bonds, with no energies: 3 s on 4 vCPUs (Intel Xeon).", "r²SCAN+rVV10 relaxation of a molecule in our DFT code, with the learned potential PET-MAD choosing the steps, 3 runs (3 to 13 atoms): 12 to 46 s each on 8 vCPUs (AMD EPYC, Intel Xeon).", "r²SCAN+rVV10 single point of a molecule in our DFT code, with a search for lower electronic states, 3 runs (3 to 13 atoms): 15 to 49 s each on 8 vCPUs (AMD EPYC, Intel Xeon).", "r²SCAN+rVV10 search for saddles and their ends in our DFT code, with the learned potential PET-MAD choosing the steps (159 atoms): 2,624 s on 16 vCPUs (Intel Xeon).", "rev-vdW-DF2 single point in our DFT code, with a search for lower electronic states, 2 runs (146 to 156 atoms): 63 to 92 s each on 16 vCPUs (AMD EPYC).", "RPBE single point in our DFT code, with a search for lower electronic states, 2 runs (146 to 156 atoms): 43 to 93 s each on 16 vCPUs (AMD EPYC, Intel Xeon).", "HSE06-D3(BJ) single point in our DFT code, with a search for lower electronic states (146 atoms): 20 s on one H100.", "ωB97M-V single point in our DFT code, with a search for lower electronic states (146 atoms): 41 s on one H100.", "rev-vdW-DF2 single point of a molecule in our DFT code, with a search for lower electronic states, 2 runs (3 to 13 atoms): 11 to 26 s each on 8 vCPUs (AMD EPYC).", "RPBE single point of a molecule in our DFT code, with a search for lower electronic states, 2 runs (3 to 13 atoms): 6 to 13 s each on 8 vCPUs (AMD EPYC).", "HSE06-D3(BJ) single point of a molecule in our DFT code, with a search for lower electronic states, 2 runs (3 to 13 atoms): 12 to 52 s each on 8 vCPUs (AMD EPYC, Intel Xeon).", "ωB97M-V single point of a molecule in our DFT code, with a search for lower electronic states, 2 runs (3 to 13 atoms): 34 to 76 s each on 8 vCPUs (AMD EPYC).", "HSE06-D3(BJ) single point in our DFT code, with a search for lower electronic states (156 atoms): 970 s on 16 vCPUs (Intel Xeon).", "ωB97M-V single point in our DFT code, with a search for lower electronic states (156 atoms): 1,924 s on 16 vCPUs (Intel Xeon).", "rev-vdW-DF2 single points on 4 structures in our DFT code, with a search for lower electronic states (159 atoms): 779 s on 16 vCPUs (Intel Xeon).", "RPBE single points on 4 structures in our DFT code, with a search for lower electronic states (159 atoms): 344 s on 16 vCPUs (AMD EPYC 9755).", "HSE06-D3(BJ) single points on 4 structures in our DFT code, with a search for lower electronic states (159 atoms): 2,127 s on 16 vCPUs (AMD EPYC).", "ωB97M-V single points on 4 structures in our DFT code, with a search for lower electronic states (159 atoms): 166 s on one H100.", "r²SCAN+rVV10 force constants by finite differences in our DFT code, 5 runs (146 to 159 atoms): 524 to 3,742 s each on 16 vCPUs (AMD EPYC, Intel Xeon).", "r²SCAN+rVV10 force constants by finite differences in our DFT code, 2 runs (3 to 13 atoms): 35 to 203 s each on 8 vCPUs (AMD EPYC)."]}